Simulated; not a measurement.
{"formula": "C7H8N2O", "space_group": "C2/c", "property": "relaxed structure and formation energy", "method": {"name": "r²SCAN+rVV10", "program": "dft", "known_error": "On molecular and organic crystals with hydrogen in our tests, none with a Hubbard U, it put 14 formation energies 0.1 eV per atom below their measured enthalpies, and made volumes 5% too small, on average. Its competing phases and elements may have used any of our builds. Put on one zero, their energies agreed within 0.13 meV per atom in nine of ten, but about one magnetic run in fifty ended in another state."}, "notes": ["The hull is built from a list of measured and predicted phases of these elements, in the same method. Most of those were relaxed by a learned potential and then loosely by DFT, which in a few left the potential's cell as it was.", "The formation energy leaves out zero-point energy, which matters with so much hydrogen, and in our tests those of compounds rich in N–H bonds lay 0.06 to 0.19 eV per atom below their measured enthalpies.", "The cohesive energy is relative to free atoms, and not to free molecules.", "An organic compound can lie far above the hull and still keep, since its bonds change only over high barriers.", "The groups are judged by their atoms' distances, and leave out bonds to metals.", "A label such as C1 counts that element's sites, in the structure's order.", "The formation energy is relative to graphite, H₂ molecules, O₂ molecules and N₂ molecules.", "Our list of phases has no other structure of this formula, so none was compared.", "In a crystal of molecules, the gap in r²SCAN+rVV10 was typically 35 to 45% narrower than by G₀W₀ in our tests."], "values": {"formation_energy_eV_per_atom": -0.176, "energy_above_hull_meV_per_atom": 167, "cohesive_energy_eV_per_atom": 4.9, "band_gap_eV": 3.27, "gap_is_direct": false, "least_direct_gap_eV": 3.37, "density_g_per_cm3": 1.4, "volume_Å3_per_atom": 8.96, "magnetic_order": "none", "covalent_groups_of_non_metals_per_formula_unit": {"C7H8N2O": 1}, "dimensions_of_bonding": 0, "is_polar": false, "nearest_neighbours_Å": {"H–N": 1.04, "C–H": 1.08, "C–O": 1.23, "C–N": 1.33}, "neighbours": {"C1": "3 H at 1.09 Å and 1 C at 1.50 Å", "C2 and C5": "1 H at 1.09 Å and 2 C at 1.38 to 1.40 Å (C–C–C 119°)", "C3 and C7": "1 H at 1.08 to 1.09 Å, 1 N at 1.33 to 1.34 Å and 1 C at 1.39 to 1.40 Å (N–C–C 122 to 123°)", "C4": "1 O at 1.23 Å, 1 N at 1.36 Å and 1 C at 1.50 Å", "C6": "1 N at 1.39 Å and 2 C at 1.40 Å", "H1, H2, H3, H4, H5, H6 and H7": "1 C at 1.08 to 1.09 Å", "H8": "1 N at 1.04 Å, facing 1 N at 1.85 Å (N–H···N 178°)", "O": "1 C at 1.23 Å", "N1": "2 C at 1.33 and 1.34 Å (119° apart)", "N2": "1 H at 1.04 Å and 2 C at 1.36 and 1.39 Å (C–N–C 126°)"}, "lowest_mixture_of_other_formulas": [{"formula": "NH3·H2O", "space_group": "Pbca", "share_of_atoms": 0.389, "formation_energy_eV_per_atom": -0.675}, {"formula": "C", "share_of_atoms": 0.389}, {"formula": "NH3", "space_group": "P2_13", "share_of_atoms": 0.222, "formation_energy_eV_per_atom": -0.365, "structure_is_from": "the Materials Project"}], "energy_above_that_mixture_meV_per_atom": 167}, "structure": {"cell": {"a": 15.092, "b": 7.227, "c": 11.837, "beta": 92.79}, "sites": [["C", "8f", 0.0894, 0.1564, 0.1413], ["C", "8f", 0.0883, 0.3315, 0.5766], ["C", "8f", 0.1166, 0.3429, 0.69], ["C", "8f", 0.1362, 0.104, 0.0366], ["C", "8f", 0.142, 0.4029, 0.4956], ["C", "8f", 0.2227, 0.4858, 0.5296], ["C", "8f", 0.2562, -0.0027, 0.854], ["H", "8f", 0.0325, 0.0642, 0.1472], ["H", "8f", 0.0259, 0.2636, 0.5532], ["H", "8f", 0.0636, 0.2968, 0.1305], ["H", "8f", 0.0784, 0.2836, 0.7565], ["H", "8f", 0.1313, 0.15, 0.2187], ["H", "8f", 0.1229, 0.3934, 0.4062], ["H", "8f", 0.1962, 0.066, 0.8238], ["H", "8f", 0.2518, 0.0588, 0.1339], ["O", "8f", 0.0967, 0.1065, 0.9432], ["N", "8f", 0.1925, 0.4256, 0.7235], ["N", "8f", 0.2228, 0.0522, 0.0528]], "relaxed_in": "r²SCAN+rVV10", "before_relaxation": {"source": "a measured one from the Crystallography Open Database", "space_group": "C2/c", "cell": {"a": 15.07, "b": 7.742, "c": 12.065, "beta": 91.8}, "sites": [["C", "8f", 0.0851, 0.1557, 0.139], ["C", "8f", 0.0977, 0.3467, 0.5861], ["C", "8f", 0.1249, 0.3613, 0.6952], ["C", "8f", 0.1301, 0.1109, 0.0338], ["C", "8f", 0.151, 0.4119, 0.506], ["C", "8f", 0.2304, 0.4907, 0.5364], ["C", "8f", 0.2486, 0.0019, 0.8512], ["H", "8f", 0.0442, 0.0656, 0.1569], ["H", "8f", 0.044, 0.2937, 0.5667], ["H", "8f", 0.0535, 0.2625, 0.1294], ["H", "8f", 0.089, 0.3157, 0.7493], ["H", "8f", 0.1288, 0.1676, 0.1981], ["H", "8f", 0.1339, 0.403, 0.4315], ["H", "8f", 0.1961, 0.0572, 0.8292], ["H", "8f", 0.2377, 0.0564, 0.1128], ["O", "8f", 0.0922, 0.1244, 0.9436], ["N", "8f", 0.2003, 0.4377, 0.7271], ["N", "8f", 0.215, 0.0537, 0.0466]]}}, "measured": ["Measured at an unlisted temperature: a = 15.070 Å, b = 7.742 Å, c = 12.065 Å and β = 91.80° (Mukherjee and Biradha, Crystal Growth & Design, 2011; COD 4501389). The relaxed volume is 8.3% smaller. In the measured cell, the relaxed fractional coordinates put every atom but H within 0.22 Å of its measured place, and every H within 0.39 Å. A measured place of H is often rough, above all where it was found with X-rays, which hardly see H and put it too near the atom that it is bonded to."], "notes_on_the_results": {"notes": ["DFT reaches this structure both by itself and after a learned potential has taken the relaxation's first steps. No distortion of lower symmetry was looked for, except any that an order of spins or orbitals brings, so the crystal may be unstable against one.", "Its volume ends 8% smaller and its cell's b ends 7% shorter than in the measured structure from which it began. The calculation leaves out thermal and zero-point expansion.", "The strongest bonds, judged by their lengths, form separate C₇H₈ON₂ groups, and the shortest contact between those is H–N at 1.85 Å. Between atoms other than H it is N–N at 2.89 Å.", "No moments survive from a start with parallel spins.", "The band gap is indirect, from the zone-boundary point k = (0.5, 0.5, −0.5) to Γ. The least direct gap lies at a point near k = (0, 0.31, 0). Here k is in the reciprocal axes of the conventional cell."]}, "run_times": {"relaxation_and_ground_state": ["The learned potential PET-MAD, first guess at the structure, which DFT may not use (72 atoms): 38 s on 4 vCPUs (AMD EPYC).", "r²SCAN+rVV10 single point, 2 runs (72 atoms, 18 k-points, spin-polarised): 22 to 24 s each on 16 vCPUs (Intel Xeon).", "r²SCAN+rVV10 relaxation, 5 runs (72 atoms): from 8 s (15 k-points, 2 steps) to 41 s (60 k-points, 2 steps) on 16 vCPUs (Intel Xeon), summing to 2.2 min.", "r²SCAN+rVV10 single point with band energies, 3 runs (72 atoms, 16 k-points): from 13 s (bands at 15 k-points) to 33 s (bands at 36 k-points) on 16 vCPUs (Intel Xeon), summing to 76 s.", "Together these used 70 vCPU-minutes."]}}